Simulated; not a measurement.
{"formula": "CdZn3S4", "space_group": "P-43m", "property": "spin–orbit splittings at the band edges", "method": {"name": "r²SCAN with spin–orbit coupling", "program": "dft", "known_error": "In our tests on 11 semiconductors with no atom heavier than tellurium, r²SCAN's split-off energies were typically 5% under the measured ones (in Carrier and Wei, arXiv:cond-mat/0403409), while its gaps are usually too narrow, and its spin splittings have had only one test against measurement (Sakano et al., arXiv:1205.3005)."}, "notes": ["The bands, and so the gap, were made self-consistent with spin–orbit coupling, with no atom moved.", "The remaining notes are on the crystal's structure and ground state.", "The gap in r²SCAN is typically 20 to 30% too narrow, by our tests."], "structure": {"cell": {"a": 5.511}, "sites": [["Cd", "1a", 0, 0, 0], ["Zn", "3c", 0, 0.5, 0.5], ["S", "4e", 0.2625, 0.2625, 0.2625]], "relaxed_in": "r²SCAN", "starting_structure": "a calculated one from the Materials Project"}, "values": {"r²SCAN_gap_without_the_coupling_eV": 2.3, "r²SCAN_gap_with_the_coupling_eV": 2.28, "valence_top_at": "Γ", "conduction_bottom_at": "Γ", "valence_split_off_energy_eV": 0.056, "valence_spin_splitting_meV": 0, "conduction_spin_splitting_meV": 0, "conduction_spin_splitting_coefficient_α_eV_Å": "under 0.05"}, "measured": ["Measured on Cd0.25Zn0.75S (alloy, P63mc): band gap 3.2 eV (film, optical absorption)."], "ground_state": {"method": "r²SCAN", "program": "dft", "energy_above_hull_meV_per_atom": 18, "magnetic_order": "none"}, "notes_on_the_results": {"notes": ["Without the coupling, the valence edge at Γ is a threefold level. With it, the edge there is fourfold, counting spins, and a twofold level lies 56 meV lower, which is the split-off energy.", "Without the coupling, the conduction edge isn't a threefold level that lies clear of the other bands, so it gets no split-off energy.", "Spins at the valence edge: the band's two branches lie within 1 meV of each other. At Γ the level is fourfold, or nearly, so no one Rashba coefficient describes it.", "Spins at the conduction edge: the band's two branches lie within 1 meV of each other. Near Γ they have no splitting that is linear in k, or one with a coefficient under 0.05 eV Å."]}, "run_times": {"this_property": ["r²SCAN+SOC single point with band energies (8 atoms, 54 k-points, with a search for the band edges): 2.0 min on 16 vCPUs (Intel Xeon)."]}}